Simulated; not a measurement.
{"property": "capture of carriers at a defect's level", "host": "α-Al₂O₃", "formula": "Al2O3", "space_group": "R-3c", "defect": "N on a site of O next to Y on a site of Al", "symbol": "N_O–Y_Al", "level": "(0/-1)", "series": ["Capture at the levels of N_O–Y_Al in α-Al₂O₃", "Capture at the (0/-1) level of N_O in α-Al₂O₃, alone and with a neighbouring defect", "Capture at the (0/-1) level of Y_Al in α-Al₂O₃, alone and with a neighbouring defect"], "method": "Every value is calculated by DFT, and not measured, in our plane-wave PAW DFT code. Each is under its method's name: the screened hybrid HSE06; DD-r²SCAN, which is r²SCAN with a share of 1/ε∞ = 0.322 of unscreened exact exchange; the middle-range hybrid HISS; or plain r²SCAN, whose gap is too narrow. The cell has 190 sites, on r²SCAN's lattice, with one mean-value k-point and smooth cutoffs centred on 510 eV (HSE06 and HISS) and 540 eV (DD-r²SCAN and r²SCAN). Each charge's start came from a search of many sites, shapes and spins in r²SCAN and HSE06, on an earlier build. HSE06 relaxed those starts. To find two states that a downhill path joins, one charge's structure is then given the other charge and relaxed. Each method relaxed both states at those spins, and followed each along the line through the minima, with closed shells kept unpolarised. Lower electronic states were searched for at both minima's structures, and not at the other points. The points take a looser SCF tolerance than the default, which moved a test's energy by under 0.2 meV. Where the carrier leaves its orbital on the defect, the difference of the two curves is extended as a straight line. Levels have Kumagai and Oba's correction (Phys. Rev. B 89, 195205), and count from that method's own band edges. The ions beyond the cell are added, as a second vibration that a point charge displaces, to the relaxation energies, Huang–Rhys factors, light, barriers and cross-sections. Cross-sections follow Alkauskas, Yan and Van de Walle (Phys. Rev. B 90, 075202), on each method's anharmonic curves. All take HSE06's electron–phonon coupling with the bands within 26 meV of the edge, uncorrected for the cell's charge, and a point charge's Sommerfeld factor at HSE06's harmonic mean mass. That analysis is by our own code. There is no spin–orbit coupling, dispersion term, vibrational entropy or narrowing of the gap by vibrations.", "lab_check": {"result": "This kind missed most of the marks that were set before it was compared with measurements. Only its levels passed. The figures are HSE06's, mostly for Si, Ge and GaN, and no gate oxide or silicon nitride was checked.", "levels": "Passed in HSE06 and DD-r²SCAN, and missed in the other two. 55 of 57 were found, and missed by 0.13 eV on average (10% of the gap), and by up to 0.67. DD-r²SCAN's missed by 0.13, HISS's by 0.18 and r²SCAN's by 0.28. Differences within a host missed by 0.14 eV, which is 90% of their mean size, though those over 0.2 eV had the right sign in 93% of pairs. The only three in oxides (Ga₂O₃ and ZnO) were all about 0.4 eV too shallow (34 to 71% of their depth). HSE06's gaps of GaN and AlN are 8% too narrow, and the other hybrids' 5 to 16% too wide. Oxides' gaps may be further off.", "relaxation_energies": "Missed. 20 were too large by 0.17 eV on average (53% of the measured mean), as an offset and not a factor, and the other hybrids' were larger still. In GaN about 0.07 eV of that comes from how the measured ones are defined. Changes within a host were good to 28%, and those over 0.1 eV had the right sign in 96% of pairs. Ten phonon energies were 37% too low, largely as they leave out the ions beyond the cell.", "light": "Missed. All 16 energies were too low, by 0.45 eV on average (17%; DD-r²SCAN's missed by 12% and HISS's by 11%) and by up to 1.3 in ZnO, though changes over 0.2 eV within a host all had the right sign. Ten widths in GaN were within 11% on average, but their order was unreliable.", "cross_sections": "Missed badly. 30 of 44 got a value. The 16 that release under three times their relaxation energy were off by a median factor of 10, and by up to 10⁵. The other 14 were off by a median factor of about 6,000, and by up to 10¹⁰ or more, nearly all too low, as were all 7 at attractive centres.", "barriers": "Missed. The cross-sections' own had a value for only 11, which missed by 0.02 eV on average, or as much as their size. Of the 16 classical barriers on the curves, 8 were under 0.1 eV, and the rest were 0.12 to 2.3 eV. So a high barrier or a small cross-section here doesn't show that the real capture is slow."}, "known_error": "A random sample, of 69 levels of 25 defects, was repeated in HSE06 in a cell about twice as large, at one k-point. In gaps over 2 eV the levels moved by 0.3% of the gap on average, the relaxation energies by 1.5% of their mean and the barriers by 5% of theirs. In narrower gaps those were 1.3%, 7% and 27%, the last mostly in a few cases. Cross-sections typically moved under twofold, but at worst by over 10⁵ (in Ge). By the later, fuller set of those repeats, about one in nine distances between the minima, and one in seven Huang–Rhys factors, moved by 10% or more. Searching 26 crossings in all coordinates changed their barriers by about 20% of their mean, and lowered 5 by over 0.1 eV. In a small cell, VASP's HSE06 repeated 172 sums of the two relaxation energies to 0.3% of their mean in the wider gaps, and to 0.5% in the narrower. In one more it ended in another electronic state, and was 55% higher. A barrier that rests on an extended curve is rough. Searching 61 defects again, with three times the random moves, found a lower state at 7 of their 183 stable charges (4%).", "definitions": "Q is the mass-weighted distance along the straight line from the higher charge's minimum (x = 0) to the lower's (x = 1). A charge's relaxation energy is its energy at the other's structure above its own minimum. Its phonon energy is from the cell's curvature along Q about that minimum, and its Huang–Rhys factor counts the phonons in its relaxation. A barrier on the curves is the least classical energy at which the two states meet, with the carrier at its band's edge. Tunnelling or a crossing off the line can make a real activation energy far lower, and a repulsive centre's field adds to it. Marcus's is (released − λ)²/4λ, for the mean relaxation energy λ, where the two are within twofold. A capture is inverted if it releases more than the final charge's relaxation energy. Light's energies are vertical ones, between the level and that band's edge. They're given where they lie in the gap and both charges keep the carrier on the defect, and don't show that it glows. A width is at half height, for a Gaussian. It takes one vibration along the line for all those in the cell, and so is narrower than they would give wherever soft and stiff ones both take part. A cross-section is for direct capture by many phonons alone, into one final structure, and is the coefficient over √(3kT/m), with the density-of-states mass. It leaves out capture through excited or hydrogen-like states, other vibrations, Auger capture and light, so a real one can be far larger. The carrier is taken to be in its band, though many oxides trap holes by themselves. A host's atom between the sites, with an empty site beside it, has sometimes just swung aside by about 1 Å, with its bonds whole. A small v is a vacancy.", "notes_with_values_in_HSE06_unless_they_name_another_method": ["Some of these results are doubtful; see the notes after them."], "band_gap_eV": {"HSE06": 8.11, "DD-r²SCAN": 10.15, "HISS": 9.45, "r²SCAN": 7.15}, "level_above_valence_band_eV": {"HSE06": 3.27, "DD-r²SCAN": 4.47, "HISS": 3.97, "r²SCAN": 2.55}, "distance_between_the_minima_u½Å": {"HSE06": 1.38, "DD-r²SCAN": 1.44, "HISS": 1.43, "r²SCAN": 1.35}, "longest_move_of_an_atom_Å": {"HSE06": 0.13, "DD-r²SCAN": 0.14, "HISS": 0.14, "r²SCAN": 0.12}, "part_of_each_relaxation_energy_from_ions_beyond_the_cell_eV": 0.39, "states": [{"charge": 0, "net_spin_μB": 1, "structure_in_HSE06": "One Y lies on a 6-fold site of Al, with 5 O at 2.06 to 2.28 Å and 1 N at 2.31 Å. Those two atoms are 2.31 Å apart.", "relaxation_energy_eV": {"HSE06": 1.31, "DD-r²SCAN": 1.4, "HISS": 1.41, "r²SCAN": 1.23}, "phonon_energy_meV": {"HSE06": 63, "DD-r²SCAN": 64, "HISS": 64, "r²SCAN": 63}, "Huang_Rhys_factor": {"HSE06": 18.0, "DD-r²SCAN": 19.0, "HISS": 20.0, "r²SCAN": 17.0}}, {"charge": -1, "net_spin_μB": 0, "structure_in_HSE06": "One N lies on a 4-fold site of O, with 3 Al at 1.81 to 1.89 Å and 1 Y at 2.19 Å. One Y lies on a 6-fold site of Al, with 5 O at 2.07 to 2.30 Å and 1 N at 2.19 Å. Those two atoms are 2.19 Å apart.", "relaxation_energy_eV": {"HSE06": 1.34, "DD-r²SCAN": 1.42, "HISS": 1.42, "r²SCAN": 1.29}, "phonon_energy_meV": {"HSE06": 65, "DD-r²SCAN": 65, "HISS": 66, "r²SCAN": 65}, "Huang_Rhys_factor": {"HSE06": 18.0, "DD-r²SCAN": 19.0, "HISS": 19.0, "r²SCAN": 17.0}}], "electron_capture": {"reaction": "N_O–Y_Al(0) + e⁻ → N_O–Y_Al(-1)", "centre": "neutral", "energy_released_eV": {"HSE06": 4.84, "DD-r²SCAN": 5.68, "HISS": 5.48, "r²SCAN": 4.6}, "barrier_on_the_curves_eV": {"DD-r²SCAN": "over 2.5", "HISS": "over 2.5"}, "Marcus's_barrier_eV": {"HSE06": 2.34, "DD-r²SCAN": "over 2.5", "HISS": "over 2.5", "r²SCAN": 2.2}, "emitted_light_eV": {"HSE06": 3.5, "DD-r²SCAN": 4.26, "HISS": 4.05, "r²SCAN": 3.3}, "its_width_at_0_K_eV": {"HSE06": 0.75, "DD-r²SCAN": 0.77, "HISS": 0.77, "r²SCAN": 0.75}, "absorbed_light_that_frees_the_carrier_eV": {"HSE06": 6.15, "DD-r²SCAN": 7.09, "HISS": 6.89, "r²SCAN": 5.83}, "doubts_on_the_cross_section": "In HSE06 the capture releases over three times its relaxation energy, where one vibration gives far too little, and other routes usually take over. The coupling along the line is very weak, as it is where symmetry forbids it, so other vibrations, or a band just past the edge, may carry the capture.", "direct_multiphonon_cross_section_at_300_K_cm²": {"HSE06": "under 1e-24", "DD-r²SCAN": "under 1e-24", "HISS": "under 1e-24", "r²SCAN": "under 1e-24"}, "in_HSE06": {"coupling_eV_per_u½Å": 0.0036, "coupling_taken_at": "N_O–Y_Al(-1)", "Sommerfeld_factor_at_300_K": 1.0}}, "hole_capture": {"reaction": "N_O–Y_Al(-1) + h⁺ → N_O–Y_Al(0)", "centre": "attractive", "energy_released_eV": {"HSE06": 3.27, "DD-r²SCAN": 4.47, "HISS": 3.97, "r²SCAN": 2.55}, "barrier_rests_on_an_extended_curve_in": "r²SCAN", "Marcus's_barrier_eV": {"HSE06": 0.72, "DD-r²SCAN": 1.66, "HISS": 1.15, "r²SCAN": 0.33}, "emitted_light_eV": {"HSE06": 1.96, "DD-r²SCAN": 3.06, "HISS": 2.56, "r²SCAN": 1.32}, "its_width_at_0_K_eV": {"HSE06": 0.74, "DD-r²SCAN": 0.77, "HISS": 0.77, "r²SCAN": 0.71}, "absorbed_light_that_frees_the_carrier_eV": {"HSE06": 4.61, "DD-r²SCAN": 5.88, "HISS": 5.39, "r²SCAN": 3.85}, "doubts_on_the_cross_section": "With the coupling at N_O–Y_Al(-1) instead, HSE06 gives 4.7e-21 cm². An attractive centre often captures much faster through its hydrogen-like states.", "direct_multiphonon_cross_section_at_300_K_cm²": {"HSE06": 3.1e-19, "DD-r²SCAN": "under 1e-24", "HISS": 8.6e-22, "r²SCAN": 1.1e-16}, "in_HSE06": {"coupling_eV_per_u½Å": 0.033, "coupling_taken_at": "N_O–Y_Al(0)", "Sommerfeld_factor_at_300_K": 15.0, "coefficient_at_300_K_cm³_per_s": 2.5e-12, "cross_section_cm²": {"150 K": 3.1e-19, "450 K": 6.6e-19}, "its_activation_energy_near_300_K_eV": 0.03}}, "agreement_between_methods": {"the_level_lies": {"in the gap's lower half": "HSE06, DD-r²SCAN, HISS and r²SCAN"}, "the_lower_barrier_on_the_curves_is": {"the hole's": "HSE06, DD-r²SCAN, HISS and r²SCAN"}, "the_electron's_capture_is": {"inverted": "HSE06, DD-r²SCAN, HISS and r²SCAN"}, "the_hole's_capture_is": {"inverted": "HSE06, DD-r²SCAN, HISS and r²SCAN"}, "range_of_λ_among_the_hybrids_as_percent_of_its_mean": 7}, "atoms_in_HSE06": {"orbital_that_takes_the_carrier": "By Löwdin's projections at x = 0.5 and one k-point, which can make like atoms differ, it has 72% on N1 (mostly p) and 7% on Y1 (mostly d), and 0% on the half of the atoms that is furthest from the defect.", "bonds_and_near_distances_that_change_most_Å_from_0_to_-1": ["N1–Y1 2.313 → 2.191", "Al2–O7 1.937 → 2.053", "Al3–N1 1.990 → 1.887", "Al1–O6 1.921 → 2.019", "Al2–N1 1.917 → 1.823", "Al1–N1 1.881 → 1.809"], "columns": "atom | place at x = 0, in Å from the defect's middle | move to x = 1, in Å | moments at x = 0 and 1, in μB | Bader charges likewise", "nearest_atoms": ["N1 | -0.38 -0.69 0.85 | 0.02 0.07 -0.04 | 0.71 0.00 | -1.66 -2.31", "Y1 | 0.38 0.69 -0.85 | -0.05 -0.04 0.01 | 0.06 0.00 | 2.19 2.17", "Al1 | -2.10 -0.69 1.62 | 0.09 0.01 -0.07 | 0.03 0.00 | 2.57 2.56", "Al2 | 0.37 -2.17 -0.12 | -0.03 0.08 0.10 | 0.03 0.00 | 2.57 2.56", "Al3 | 0.32 0.73 2.06 | -0.01 -0.07 -0.04 | 0.02 0.00 | 2.58 2.57", "O1 | 1.43 2.35 -1.46 | 0.00 -0.01 0.01 | 0.01 0.00 | -1.64 -1.67", "O2 | 1.23 -1.08 -1.49 | 0.02 0.00 0.00 | 0.00 0.00 | -1.65 -1.66", "O3 | -1.61 0.80 -1.45 | -0.03 0.03 -0.03 | 0.01 0.00 | -1.65 -1.66", "O4 | 1.90 0.78 0.81 | 0.02 0.00 0.00 | 0.00 0.00 | -1.67 -1.68", "O5 | -0.47 2.01 0.81 | -0.01 0.04 -0.01 | 0.01 0.00 | -1.68 -1.68", "O6 | -3.51 -0.67 2.92 | 0.01 -0.01 -0.01 | 0.00 0.00 | -1.73 -1.73", "O7 | 1.06 -3.42 -1.42 | -0.01 0.00 0.01 | 0.00 0.00 | -1.72 -1.72"]}, "curves_in_HSE06": {"columns": "x | Q in u½Å | the cell's energy in eV above its own minimum, of N_O–Y_Al(0) | of N_O–Y_Al(-1). Brackets mark a point that the curve leaves out, as one charge's electrons are changing their state there or before it, and a dash one that wasn't obtained.", "points": ["-1.69 | -2.34 | 2.602 | 6.545", "-1.24 | -1.72 | 1.401 | 4.585", "-0.81 | -1.12 | 0.600 | 3.030", "-0.39 | -0.54 | 0.140 | 1.808", "0.00 | 0.00 | 0.000 | 0.944", "0.25 | 0.35 | 0.057 | 0.535", "0.50 | 0.69 | 0.228 | 0.240", "0.75 | 1.04 | 0.514 | 0.060", "1.00 | 1.38 | 0.913 | 0.000", "1.38 | 1.91 | 1.737 | 0.144", "1.78 | 2.46 | 2.844 | 0.606", "2.18 | 3.01 | (4.157) | 1.407", "2.59 | 3.58 | (5.574) | 2.608"]}, "host_crystal": {"primitive_cell_Å": ["-4.7596 0.0000 0.0000", "2.3798 -4.1219 0.0000", "-2.3798 1.3740 4.3321"], "supercell_matrix": [[-2, -3, -1], [0, 2, -1], [3, 0, -1]], "nearest_image_Å": 12.7, "means_over_directions_in_r²SCAN": {"optical_permittivity": 3.1, "static_permittivity": 10.1, "mean_longitudinal_optical_phonon_meV": 108}, "masses_of_one_band_and_valley_in_HSE06": {"electron": {"density_of_states": 0.38, "harmonic_mean": 0.38}, "hole": {"density_of_states": 2.1, "harmonic_mean": 0.9}}}, "notes_on_the_results": {"notes_with_values_in_HSE06_unless_they_name_another_method": ["In the search for starts this pair at -1 lay above its separated parts at every Fermi level, so there it isn't bound, and would last only while they can't move."]}, "run_times": ["HSE06 relaxation and search for lower electronic states in our DFT code, 3 runs (190 atoms): 19 to 25 s each on one H100.", "HSE06 in our DFT code: both charges' relaxations, the points of both curves, and the searches for lower electronic states (190 atoms): 158 s on one H100.", "HSE06 relaxation of the perfect supercell, and band edges in the primitive cell, in our DFT code (190 atoms): 22 s on one H200.", "HSE06 electron–phonon couplings with the band edges in our DFT code (190 atoms): 107 s on one H100.", "DD-r²SCAN in our DFT code: both charges' relaxations, the points of both curves, and the searches for lower electronic states (190 atoms): 220 s on one H100.", "DD-r²SCAN relaxation of the perfect supercell, and band edges in the primitive cell, in our DFT code (190 atoms): 14 s on one H200.", "HISS in our DFT code: both charges' relaxations, the points of both curves, and the searches for lower electronic states (190 atoms): 301 s on one H100.", "HISS relaxation of the perfect supercell, and band edges in the primitive cell, in our DFT code (190 atoms): 28 s on one H200.", "r²SCAN in our DFT code: both charges' relaxations, the points of both curves, and the searches for lower electronic states (190 atoms): 517 s on 32 vCPUs (Intel Xeon 6975P-C).", "r²SCAN relaxation of the perfect supercell, and band edges in the primitive cell, in our DFT code (190 atoms): 12 s on 32 vCPUs (AMD EPYC)."]}